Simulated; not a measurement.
{"formula": "Ta2Co3Rh3", "space_group": "Pmmm", "property": "magnetic moments under pressure", "method": {"name": "r²SCAN, from cells of slightly less and more volume with the shape and atoms relaxed, at 0 K", "program": "dft", "known_error": "In our tests of r²SCAN on three strongly magnetic metals, the net moment's fall with pressure was within 12% of the measured one in two of them, but three times too small in YFe₂, and in 29 crystals whose d ln m/d ln V was 1 or more, another meta-GGA found no magnetic order in half, and typically differed by a factor of two in the rest."}, "notes": ["The values leave out spin–orbit coupling.", "The remaining notes are on the crystal's structure and ground state.", "r²SCAN puts the magnetic metals Cr, Fe and Co too low in energy beside many of their compounds, so one that has been made can seem unstable, most of all where that element is among its competing phases.", "r²SCAN can give a metal moments that are too large, or that the real one lacks, and can choose the wrong order."], "values": {"log_moment_slope_with_log_volume": 1.67, "hydrostatic_bulk_modulus_GPa": 227}, "structure": {"cell": {"a": 3.708, "b": 3.769, "c": 7.68}, "sites": [["Ta", "2q", 0, 0, 0.2434], ["Co", "1b", 0.5, 0, 0], ["Co", "1e", 0, 0.5, 0], ["Co", "1g", 0, 0.5, 0.5], ["Rh", "1d", 0.5, 0, 0.5], ["Rh", "2t", 0.5, 0.5, 0.2421]], "relaxed_in": "r²SCAN", "starting_structure": "a calculated one from the Alexandria database"}, "ground_state": {"method": "r²SCAN", "program": "dft", "energy_above_hull_meV_per_atom": 20, "magnetic_order": "ferromagnetic"}, "notes_on_the_results": {"notes": ["With 2% less and more volume (steps of 0.02 in ln V), and the shape and atoms relaxed, in the same magnetic order, the pressure changes by +4.78 and −4.30 GPa, which is a bulk modulus of 227 GPa. Each 1% of volume changes a by 0.17%, b by 0.21% and c by 0.62%.", "The integral of the spin density's size, which is 0.74 μB per atom, changes by −3.40% when squeezed and by +3.26% when stretched, so d ln m/d ln V is 1.67. The net moment changes by −0.063 and +0.067 μB per formula unit."]}, "run_times": {"this_property": ["r²SCAN relaxation in a fixed cell, 8 runs (8 atoms, 800 k-points, spin-polarised): from 26 s (2 steps) to 66 s (4 steps) on 16 vCPUs (Intel Xeon), summing to 5.7 min."]}}